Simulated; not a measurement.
{"formula": "NiRh", "space_group": "C2/m", "property": "orbital make-up of the electronic states", "method": {"name": "r²SCAN, with Löwdin's projections of the states", "program": "our DFT code", "known_error": "In our tests on 61 crystals, our DFT code and VASP agreed within 0.05 eV on a centre and 1 point on a share nine times in ten, but another choice of orbitals often changes a share by 10 to 60% of itself, and typically moves a centre by 0.1 eV, or by 0.3 for an early metal's d and 0.7 for a metal's p."}, "notes": ["Our DFT code projects the states on free atoms' orbitals, made orthogonal by Löwdin's method, and our own script averages over energy, so counts and shares are approximate.", "A shell's centre is the mean energy of the middle 80% of its filled states, over all its element's atoms, and its marks are the means around their 10% and 90% points. Its count includes its share of the bonds, so a formally empty shell has one too.", "Energies are from the Fermi level, and states are counted down to −12 eV. A shell may have gaps between its marks, so its centre is a mean and needn't be a level. Weight in a distant band can pull a mark far out, and the centre too.", "Densities of states are of both spins, and are converged to about 5%, except beside narrow peaks and in dips. Those at the Fermi level are averaged over about 0.1 eV, so beside a steep edge they take in its tail.", "The rest of the states lies in shells that aren't named, such as most elements' outer s, or in no orbital, as between the atoms. Most metals' empty p shells aren't projected on, so their neighbours' counts and shares take in part of that weight.", "The remaining notes are on the crystal's structure and ground state.", "r²SCAN can give a metal moments that are too large, or that the real one lacks, and can choose the wrong order."], "caution": "The crystal's structure or ground state is in some doubt; see the notes after the results.", "structure": {"cell": {"a": 8.644, "b": 2.622, "c": 4.457, "beta": 100.55}, "sites": [["Ni", "4i", 0.1275, 0, 0.3781], ["Rh", "4i", 0.377, 0, 0.1339]], "relaxed_in": "r²SCAN", "starting_structure": "a calculated one from the Alexandria database"}, "values": {"filled_shells": {"Ni 3d": {"electrons_per_atom": 8.7, "centre_eV": -2.23, "lower_mark_eV": -4.3, "upper_mark_eV": -0.6}, "Rh 4d": {"electrons_per_atom": 8.3, "centre_eV": -2.99, "lower_mark_eV": -5.3, "upper_mark_eV": -0.6}}, "states_at_the_fermi_level_per_eV_per_atom": 1.21, "mean_states_per_eV_per_atom_in_ranges_from_the_fermi_level": {"−1.5 to 0 eV": 1.67, "−0.3 to 0 eV": 1.32, "0 to 0.3 eV": 1.03, "0 to 1.5 eV": 0.82}, "shares_at_the_fermi_level_percent": {"Ni 3d": 48, "Rh 4d": 47, "the rest": 6}, "states_at_the_fermi_level_per_eV_per_atom_of_its_element": {"Ni 3d": 1.15, "Rh 4d": 1.12}}, "ground_state": {"method": "r²SCAN", "program": "our DFT code", "energy_above_hull_meV_per_atom": 33, "magnetic_order": "ferromagnetic"}, "notes_on_the_results": {"notes": ["Within 1.5 eV of the Fermi level the density of states, per eV and atom and averaged over about 0.1 eV, is highest (2.25) at the lower end of that range. Within 1.5 eV of the Fermi level it is lowest (0.31) at the upper end of that range.", "The remaining notes are on the crystal's structure and ground state.", "The ground state leaves out spin–orbit coupling, which is strong on Rh, and can change or remove the moments, and with them the order and any gap."]}, "run_times": {"this_property": ["Our DFT code, r²SCAN single point with density of states (4 atoms, 1,568 k-points, 10,140-point k-mesh for the density of states, spin-polarised): 95 s on 16 vCPUs (Intel Xeon)."]}}